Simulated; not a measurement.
{"formula": "CdAl2Te4", "space_group": "I-4", "property": "dielectric response", "method": {"name": "r²SCAN perturbation theory for the field, and r²SCAN+rVV10 finite displacements for the vibrations, at 0 K", "program": "dft", "known_error": "In our tests against measurements, in r²SCAN, electronic permittivities of main-group and closed-shell compounds were typically 4% too high (65 crystals), and static ones under 20 were 4% off (85, mostly measured at room temperature)."}, "notes": ["The indices and the reflectance, at normal incidence, hold well below the gap and above the vibrations, and the polarisability is by Clausius and Mossotti's relation. A single permittivity is a mean over directions, and the single index and the reflectance follow from the mean electronic permittivity. The principal indices are listed lowest first, and the birefringence is their spread.", "Tensors have x along a and y in the plane of a and b, and a Born tensor is that of the atom at its site's listed position, with a row for each direction of the field. An element's sites are numbered in the structure's order.", "The listed frequencies are harmonic, at Γ and transverse, with each degenerate set given once. Stability away from Γ wasn't calculated.", "The static permittivity is for a cell that keeps its shape, so it leaves out any part from a piezoelectric strain.", "The values leave out spin–orbit coupling.", "The remaining notes are on the crystal's structure and ground state.", "The gap in r²SCAN+rVV10 is typically 20 to 30% too narrow, by our tests.", "With spin–orbit coupling a gap in r²SCAN+rVV10 is usually too narrow, so it needn't be nearer the real one than the gap without."], "structure": {"cell": {"a": 6.193, "c": 11.782}, "sites": [["Cd", "2a", 0, 0, 0], ["Al", "2b", 0, 0, 0.5], ["Al", "2c", 0, 0.5, 0.25], ["Te", "8g", 0.2261, 0.2455, 0.6378]], "relaxed_in": "r²SCAN+rVV10", "starting_structure": "a calculated one from the Materials Project"}, "values": {"static_permittivity": 9.6, "electronic_permittivity": 7.16, "ionic_permittivity": 2.44, "refractive_index": 2.68, "principal_refractive_indices": [2.671, 2.678, 2.678], "birefringence": 0.007, "reflectance_below_the_gap": 0.208, "electronic_polarisability_Å3_per_formula_unit": 36.3, "static_permittivity_tensor": [[9.63, 0, 0], [0, 9.63, 0], [0, 0, 9.55]], "electronic_permittivity_tensor": [[7.17, 0, 0], [0, 7.17, 0], [0, 0, 7.13]], "born_charges_e": [{"site": "Cd", "mean": 2.2, "tensor": [[2.32, -0.26, 0], [0.26, 2.32, 0], [0, 0, 1.97]]}, {"site": "Al1", "mean": 2.41, "tensor": [[2.42, 0.52, 0], [-0.52, 2.42, 0], [0, 0, 2.4]]}, {"site": "Al2", "mean": 2.4, "tensor": [[2.27, -0.07, 0], [0.07, 2.27, 0], [0, 0, 2.66]]}, {"site": "Te", "mean": -1.75, "tensor": [[-1.89, -0.44, -0.49], [-0.35, -1.62, 0.32], [-0.46, 0.44, -1.76]]}], "infrared_active_frequencies_cm-1": [53, 67, 86, 96, 141, 155, 265, 289, 321, 331], "permittivity_that_each_adds": [0.34, 0.03, 0.02, 0.05, 0.49, 0.2, 0.46, 0.44, 0.35, 0.07], "other_optical_frequencies_cm-1": [102, 131, 146], "highest_polar_longitudinal_frequency_cm-1": 338}, "ground_state": {"method": "r²SCAN+rVV10", "program": "dft", "energy_above_hull_meV_per_atom": 0, "magnetic_order": "none"}, "notes_on_the_results": {"notes": ["Of the 2.44 that the ions add to the mean permittivity, 0.49 comes from the vibration at 141 cm⁻¹ (kinetic energy 51% Te and 48% Cd), 0.46 from that at 265 cm⁻¹ (84% Al and 16% Te) and 0.44 from that at 289 cm⁻¹ (86% Al and 14% Te). The lowest vibration that adds 0.1 or more is at 53 cm⁻¹ (66% Te and 31% Cd), and adds 0.34. The polar vibrations' mean frequency, weighted by what each adds and taken over inverse squares, is 115 cm⁻¹.", "The lowest optical vibration's kinetic energy is 66% Te and 31% Cd, and the highest one's 91% Al."]}, "run_times": {"this_property": ["r²SCAN+rVV10 finite-difference Γ-point phonons with their ground state (7 atoms, 75 k-points): 1.8 min on 4 vCPUs (Intel Xeon 6975P-C).", "r²SCAN DFPT permittivity and Born charges with their ground state (7 atoms, 75 k-points, 7×7×7 k-mesh for the density and further k-points of its own for the field's response): 80 s on 4 vCPUs (AMD EPYC 9R45).", "Together these used 13 vCPU-minutes."]}}